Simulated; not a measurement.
{"formula": "Ca2Pt3Ge4", "space_group": "Cmce", "property": "optical response and colour of a metal", "method": {"name": "r²SCAN", "program": "dft", "known_error": "In our tests on 21 metals, its reflectance near 633 nm missed the measured one by 4 percentage points in the median, but by 19 to 28 in copper, TiN and AuAl₂, and in an earlier test by 38 in VN."}, "notes": ["The spectrum is that of independent particles, without local fields or spin–orbit coupling. The free electrons' damping isn't calculated, but taken as 0.1 eV. The transitions between bands are smeared by 0.1 eV, and their lifetimes, which would smooth peaks and dips, are left out.", "A reflectance is a flat surface's at normal incidence, and the colour is that of its mirror reflection in daylight. They and ε are means over polarisations. The film is free-standing and has that mean ε, and the sunlight is AM1.5G. The sphere is far smaller than the wavelength, and a value for a range is a mean over photon energy.", "The lowest plasmon is taken as the first energy at which ε₁ rises through zero with an ε₂ under 2, or under 5 if that zero is sharp. The strongest peak of energy loss can lie far higher. Over 8 eV ε₁ often grazes zero, so the plasmon can be many eV wide, and another zero could have counted. Its energy hasn't been tested against measurement."], "values": {"unscreened_plasma_energy_of_free_electrons_eV": 3.66, "least_unscreened_plasma_energy_over_polarisations_eV": 3.38, "polarisation_of_plasmon_and_onset": "along a", "lowest_plasmon_eV": 14.7, "interband_onset_eV": null, "reflectance_percent": {"450 nm": 50, "550 nm": 56, "633 nm": 58, "650 nm": 58}, "permittivity_at_633_nm": {"ε1": -4.5, "ε2": 19}, "interband_ε2": {"0.5 eV": 89, "0.75 eV": 59, "1 eV": 38, "1.25 eV": 30, "1.5 eV": 23, "2 eV": 18, "3 eV": 9.7, "5 eV": 8.0}, "plasmonic_quality_−ε1/ε2_at_633_nm": 0.23, "colour_CIELAB": {"L*": 80, "a*": -1, "b*": 5, "C*": 5}, "sunlight_absorbed_by_an_opaque_piece_percent": 39, "daylight_through_a_10_nm_film_percent": 26, "width_of_hyperbolic_range_eV": 0.0, "absorption_of_a_small_sphere_in_water_um2_per_um3": {"400 to 700 nm": 20, "700 to 1350 nm": 5.3}, "mean_interband_ε2_from_800_to_2500_nm": 45}, "structure": {"cell": {"a": 5.635, "b": 15.287, "c": 7.591}, "sites": [["Ca", "8f", 0, 0.1072, 0.4079], ["Pt", "4a", 0, 0, 0], ["Pt", "8e", 0.25, 0.2739, 0.25], ["Ge", "8e", 0.25, 0.4384, 0.25], ["Ge", "8f", 0, 0.182, 0.0293]], "relaxed_in": "r²SCAN", "starting_structure": "a calculated one from the Alexandria database"}, "ground_state": {"method": "r²SCAN", "program": "dft", "energy_above_hull_meV_per_atom": 97, "magnetic_order": "none"}, "notes_on_the_results": {"notes": ["The free electrons' plasma energy is 3.66 eV (4.0 along a, 3.4 along b and 3.6 along c). The plasmon is given for light polarised along a, where the crystal conducts best. That polarisation's ε₁ first rises through zero at 2.64 eV, but with an ε₂ of 11 that is too damped to count as a plasmon. The lowest zero that is sharp, or has little loss, is the plasmon at 14.70 eV.", "For light polarised along a, the ε₂ of the transitions between bands is already over 1 at 0.3 eV, the lowest energy that is looked at, so no onset is given. A clear window, in which it stays under 1 just above the plasmon, is looked for only where the plasmon lies under 5 eV.", "At 633 nm, depending on the polarisation, it reflects 56% along a, 57% along b and 62% along c, a contrast of 5 points by the unrounded values.", "The absorption of a small sphere of it in water has no strong, clear peak between 0.5 and 5 eV, but rises to 53 μm² per μm³ by 5 eV. The sphere's plasmon needs ε₁ near −3.5 and a small ε₂.", "From 2.64 eV to 5.95 eV, ε₁ is negative for one polarisation and positive for another. But to count as hyperbolic it has to be larger in size than ε₂ in both, and no such range is 0.05 eV wide. Within that stretch it comes nearest at 3.19 eV, where ε is 2.4 + 10i along a, −2.3 + 9.4i along b and −1.8 + 8.3i along c."]}, "run_times": {"this_property": ["r²SCAN single point with independent-particle optics (18 atoms, 192 k-points, 96-point k-mesh for the optics, 278 bands, k·p interpolation between the k-points): 1.8 min on 16 vCPUs (Intel Xeon)."]}}